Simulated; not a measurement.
{"film": "hydrogenated amorphous silicon carbonitride (SiCN:H) with 39% H", "gas": "HBr", "bond": "Si–CH₃", "reaction": "Si–CH₃ + HBr → Si–Br + CH₄", "method": "Plane-wave PAW DFT in VASP 6.6.1, at Γ, in fixed periodic cells with one molecule and no spin. The learned potential PET-MAD, with D3(BJ), proposed paths from each bond's roomiest sides, chose the bonds that DFT repeats, and chose the optimiser's steps. r²SCAN+rVV10 converged every minimum and saddle on its own forces at 400 eV, and relaxed down both sides of each saddle. Vibrations, and the energies that an outcome or a doubt quotes, are also at those settings. The other energies are single points at those structures, at 600 eV and with harder PAW datasets for most non-metals, in r²SCAN+rVV10, r²SCAN, rev-vdW-DF2 and PBE0-D3(BJ), of which the last three may prefer other structures. The top and the products were also tried as a triplet and with opposed spins, in r²SCAN+rVV10.", "cells": "The film is modelled by 5 periodic cells, with no surface, which were chosen from 12 for a low energy and a wide gap. Each was built from chosen groups, with no dangling bond, by Wooten, Winer and Weaire's bond switching on our own rough springs, at a chosen 1.9 g/cm³, so its chemistry is assumed, and a deposited film has more defects. The learned potential PET-MAD-S 1.6 then relaxed each, with or without a brief anneal, and kept whichever of 50 or more local disturbances lowered it, and r²SCAN+rVV10 relaxed it to zero stress. This record uses 5 of them, with their atoms relaxed again in VASP.", "atoms_in_a_cell": {"Si": 36, "N": 22, "C": 28, "H": 54}, "check_against_measurements": "These reactions missed our check against the literature, which is thin, and covers only H₂O and H₂ at Si–O, Ge–O, Si–Si and Si–N. With zero-point energies, r²SCAN+rVV10's lowest energies of reaction were 0.5 to 1.6 eV under four measured enthalpies, in silica, a sodium silicate and amorphous silicon, with one sign right. That mean error of 1.1 eV, or 530% of their size, misses both our first mark of 35% and the looser 0.3 eV that replaced it. Looking afterwards, we found each measured value between our lowest and typical ones, so these quickly made cells' most strained bonds are probably weaker than those that such measurements see. Only two of three measured orders were right, as H₂ came out harder to free from silicon than from its nitride. Two barriers met their mark of 25% on average, which says little: H₂'s release from silicon was 36% too high, and SiO₂'s typical barrier for H₂O matched a value that a model only extrapolates from the growth of cracks.", "known_errors": "In 14 such reactions of small molecules, all four functionals put the top too low against CCSD(T), by 0.16 to 0.23 eV on average (12 to 18%). So their agreement doesn't bound the error, and a rate may be 10³ to 10⁴ times too high at 25 °C, though tunnelling would raise the true one. Their energies of reaction were 0.03 to 0.05 eV off (4 to 8%). At 26 bonds in films, none of them a sulphide or selenide, our second DFT code agreed in r²SCAN+rVV10 to about 0.01 eV (1 to 2%). So did a 2×2×2 mesh, but for In₂O₃ and silicon's Si–Si, where it was 0.05 to 0.08 eV higher (3 to 13%). The search can miss the molecule's lowest pose near a bond, which leaves a barrier too low. The rest is by the learned potential. In a cell twice as wide, tops moved by 0.05 eV on average (3%) and products by 0.08 eV (13%), mostly down. The choice of random bonds leaves a typical value unsure by about 0.2 eV (11% of a top, and 27% of an energy of reaction), and a lowest value depends on these cells' few most strained bonds. In eight cases of silicon's compounds with no metal, a search with twice the effort moved no lowest or median top or energy of reaction by over 0.07 eV (7% of their mean size).", "definitions": "The molecule H–Y splits across one of the film's bonds M–X, to give M–Y and X–H. Here M is Si, X is C, and Y is the molecule's Br. Energies over the free gas include the strain of making room in a cell of fixed volume, which a surface would spare, and which can outweigh the bonds' own energies in a dense film or for a large molecule. The molecule reacts alone, inside the film. A second molecule, a surface, a charge or a radical can lower the barrier greatly. Other reactions, as where H goes to an atom that isn't bonded to M, weren't searched, and may be easier or end lower. These products too may lie lower once they have moved further apart. The top is the path's highest saddle, and the barrier counts from the lowest minimum found before it, which is usually the intact molecule near the bond or bound to M. Its way through the film to that minimum isn't included, and may be the slower step. The potential also proposed other forms of the molecule and of the products near the path's two ends, and the ways between those and the path weren't followed. The energy of reaction is that of the products' lowest form found, with the molecule that leaves taken to the gas. Where the film relaxed lower once the gas was taken away, energies count from that. Rates are for one bond, by harmonic transition-state theory, with no tunnelling or back reaction. Only the molecule, M, X and X's own H vibrate, none more softly than 60 cm⁻¹. A prefactor goes with the barrier as given, and so holds the zero-point term. The rate at 1 bar is the rate once there times the chance that a molecule is there, in equilibrium with an ideal gas, and free energies have each gas at 1 bar. The film needn't last at these temperatures.", "search": "The cells have 20 such bonds. The potential searched 20 at random. At the random ones it found a saddle at 16, the molecule splitting at another bond first at 2, products that didn't last at 1 and no path at 1. Those counts aren't DFT's. At each bond with a barrier the potential then tried eight more poses of the intact molecule, and any in which the film had moved far or settled was passed over. DFT relaxed the lowest if it looked likely to add at least 0.08 eV and a tenth to the barrier, beyond any lasting change of the film at the path's start. ", "summary_eV": {"the lowest top over the free gas": {"r²SCAN+rVV10": 0.42, "r²SCAN": 0.74, "rev-vdW-DF2": 0.43, "PBE0-D3(BJ)": 0.47, "note": "The path's stretches weren't all joined by saddles' own descents, so it may have a further hump."}, "the barrier at the bond with the lowest top": {"r²SCAN+rVV10": 0.68, "r²SCAN": 0.69, "rev-vdW-DF2": 0.68, "PBE0-D3(BJ)": 0.77, "note": "The path's stretches weren't all joined by saddles' own descents, so it may have a further hump."}, "the lowest energy of reaction": {"r²SCAN+rVV10": -1.37, "r²SCAN": -1.33, "rev-vdW-DF2": -1.31, "PBE0-D3(BJ)": -1.39}, "a typical top over the free gas": {"r²SCAN+rVV10": 0.98, "r²SCAN": 1.32, "rev-vdW-DF2": 0.95, "PBE0-D3(BJ)": 1.0, "note": "It's over 3 bonds. A doubt at one of them: The path's stretches weren't all joined by saddles' own descents, so it may have a further hump."}, "a typical barrier": {"r²SCAN+rVV10": 1.18, "r²SCAN": 1.19, "rev-vdW-DF2": 1.11, "PBE0-D3(BJ)": 1.26, "note": "It's over 3 bonds. A doubt at one of them: The path's stretches weren't all joined by saddles' own descents, so it may have a further hump."}, "a typical energy of reaction": {"r²SCAN+rVV10": -1.23, "r²SCAN": -1.19, "rev-vdW-DF2": -1.19, "PBE0-D3(BJ)": -1.24, "note": "It's over 3 bonds."}}, "methods_agree_on": {"the sign of the lowest energy of reaction": true, "the sign of a typical energy of reaction": true, "the order of the bonds' tops": true, "the order of their energies of reaction": true}, "bonds": [{"cell": 1, "atoms_M_and_X": [31, 86], "chosen_for": "being typical", "no_result": "r²SCAN+rVV10 gave no result here. The path has a hump, at which no saddle was found."}, {"cell": 2, "atoms_M_and_X": [26, 84], "chosen_for": "being typical", "outcome": "The path has one saddle.", "over_the_free_gas_and_the_bare_film_eV": {"before the top": {"r²SCAN+rVV10": -0.15, "r²SCAN": 0.16, "rev-vdW-DF2": -0.09, "PBE0-D3(BJ)": -0.22}, "top": {"r²SCAN+rVV10": 0.94, "r²SCAN": 1.27, "rev-vdW-DF2": 0.94, "PBE0-D3(BJ)": 0.94}, "products": {"r²SCAN+rVV10": -1.21, "r²SCAN": -1.17, "rev-vdW-DF2": -1.18, "PBE0-D3(BJ)": -1.21}}, "barrier_eV": {"r²SCAN+rVV10": 1.09, "r²SCAN": 1.11, "rev-vdW-DF2": 1.03, "PBE0-D3(BJ)": 1.16}, "r²SCAN+rVV10": {"zero-point_energies_to_add_eV": {"before the top": 0.04, "top": 0.02, "products": 0.07}, "top's_imaginary_wavenumber_with_the_rest_of_the_film_held_per_cm": 221, "bare_film": {"M's_neighbours_Å": "H 1.49, C 1.87, C 1.87, C 1.92", "X's_neighbours_Å": "H 1.09, H 1.09, H 1.10, Si 1.87", "angles_at_X_from_M_degrees": [105, 113, 114], "distances_Å": {"M–X": 1.87}, "Bader_charges": {"M": 2.74, "X": -0.72}, "gap_at_Γ_eV": {"r²SCAN+rVV10": 3.89, "PBE0-D3(BJ)": 5.46}}, "before the top": {"distances_Å": {"M–X": 1.88, "M–Y": 4.12, "Y–H": 1.43, "X–H": 2.42}, "Bader_charges": {"M": 2.74, "X": -0.71, "Y": -0.12, "H": 0.14}, "Y's_neighbours_Å": "H 1.43", "gap_at_Γ_eV": {"r²SCAN+rVV10": 3.88, "PBE0-D3(BJ)": 5.46}}, "top": {"distances_Å": {"M–X": 2.13, "M–Y": 3.7, "Y–H": 2.02, "X–H": 1.22}, "Bader_charges": {"M": 2.68, "X": -0.6, "Y": -0.65, "H": 0.26}, "gap_at_Γ_eV": {"r²SCAN+rVV10": 3.78, "PBE0-D3(BJ)": 5.29}}, "products": {"distances_Å": {"M–Y": 2.27}, "Bader_charges": {"M": 2.68, "Y": -0.7}, "Y's_neighbours_Å": "Si 2.27", "gap_at_Γ_eV": {"r²SCAN+rVV10": 3.88, "PBE0-D3(BJ)": 5.43}}, "atoms_about_M_at_the_top_Å": "Si(M) 0.00 0.00 0.00; H -1.14 -0.61 0.70; C 0.27 -0.63 -1.71; C 0.07 1.86 0.07; H(H) 0.63 -0.96 1.74; C(X) 1.60 -0.99 1.00; H 2.09 -0.31 0.28; H 0.42 -1.72 -1.72; H 1.63 -2.01 0.61; N -2.20 0.70 -1.63; Si -1.64 2.16 -0.83; H -1.90 0.38 2.23; H 2.25 -0.88 1.87; Br(Y) -0.49 -1.62 3.29; H 1.71 1.36 2.99; H 3.60 1.04 0.82; H 1.54 -0.63 4.49; H -0.10 -4.06 3.04", "rates": {"25 °C": {"log10_prefactor_per_s": 12.6, "log10_rate_once_there_per_s": -5.9, "log10_rate_at_1_bar_per_s": -11.1, "its_range_over_the_methods": [-16.7, -11.1], "free_energy_of_reaction_eV": -1.11}, "400 °C": {"log10_prefactor_per_s": 12.4, "log10_rate_once_there_per_s": 4.2, "log10_rate_at_1_bar_per_s": -2.0, "its_range_over_the_methods": [-4.4, -1.9], "free_energy_of_reaction_eV": -1.08}, "900 °C": {"log10_prefactor_per_s": 12.3, "log10_rate_once_there_per_s": 7.6, "log10_rate_at_1_bar_per_s": 1.3, "its_range_over_the_methods": [-0.1, 1.3], "free_energy_of_reaction_eV": -1.02}}}, "doubts": ["Some of these results are doubtful; see the notes after them."], "notes_on_the_results": {"doubts": ["The path's stretches weren't all joined by saddles' own descents, so it may have a further hump."]}}, {"cell": 2, "atoms_M_and_X": [29, 83], "chosen_for": "a low top", "outcome": "The path has one saddle. The barrier counts from another minimum of the molecule's, which lies 0.45 eV under the path's start.", "over_the_free_gas_and_the_bare_film_eV": {"before the top": {"r²SCAN+rVV10": -0.36, "r²SCAN": -0.07, "rev-vdW-DF2": -0.34, "PBE0-D3(BJ)": -0.41}, "top": {"r²SCAN+rVV10": 0.62, "r²SCAN": 0.95, "rev-vdW-DF2": 0.61, "PBE0-D3(BJ)": 0.61}, "products": {"r²SCAN+rVV10": -1.12, "r²SCAN": -1.09, "rev-vdW-DF2": -1.11, "PBE0-D3(BJ)": -1.16}}, "barrier_eV": {"r²SCAN+rVV10": 0.98, "r²SCAN": 1.02, "rev-vdW-DF2": 0.95, "PBE0-D3(BJ)": 1.01}, "r²SCAN+rVV10": {"zero-point_energies_to_add_eV": {"before the top": 0.03, "top": 0.01, "products": 0.08}, "top's_imaginary_wavenumber_with_the_rest_of_the_film_held_per_cm": 478, "bare_film": {"M's_neighbours_Å": "N 1.75, C 1.87, C 1.88, C 1.91", "X's_neighbours_Å": "H 1.09, H 1.09, H 1.10, Si 1.88", "angles_at_X_from_M_degrees": [106, 112, 116], "distances_Å": {"M–X": 1.88}, "Bader_charges": {"M": 2.85, "X": -0.73}, "gap_at_Γ_eV": {"r²SCAN+rVV10": 3.89, "PBE0-D3(BJ)": 5.46}}, "before the top": {"distances_Å": {"M–X": 1.88, "M–Y": 5.46, "Y–H": 1.43, "X–H": 2.37}, "Bader_charges": {"M": 2.86, "X": -0.7, "Y": -0.16, "H": 0.15}, "Y's_neighbours_Å": "H 1.43", "gap_at_Γ_eV": {"r²SCAN+rVV10": 3.88, "PBE0-D3(BJ)": 5.47}}, "top": {"distances_Å": {"M–X": 2.1, "M–Y": 3.57, "Y–H": 1.85, "X–H": 1.28}, "Bader_charges": {"M": 2.81, "X": -0.7, "Y": -0.61, "H": 0.28}, "gap_at_Γ_eV": {"r²SCAN+rVV10": 3.88, "PBE0-D3(BJ)": 5.44}}, "products": {"distances_Å": {"M–Y": 2.28}, "Bader_charges": {"M": 2.79, "Y": -0.71}, "Y's_neighbours_Å": "Si 2.28", "gap_at_Γ_eV": {"r²SCAN+rVV10": 3.86, "PBE0-D3(BJ)": 5.42}}, "atoms_about_M_at_the_top_Å": "Si(M) 0.00 0.00 0.00; N -0.51 -1.14 -1.19; C 0.46 1.69 -0.55; C 1.43 -0.87 0.83; H(H) -0.88 0.87 1.67; C(X) -1.83 0.52 0.89; H -2.19 -0.32 0.27; H 1.54 1.65 -0.78; H 0.39 2.34 0.34; H -2.13 1.47 0.44; H 2.05 -0.45 -1.82; Si 2.27 -1.51 -0.80; Si -0.64 -0.58 -2.84; H -2.39 0.36 1.82; N -0.83 -1.83 2.65; Br(Y) -0.15 1.97 2.97; H 2.29 0.97 3.96; H 0.51 0.02 5.10; H -0.66 3.12 5.28", "rates": {"25 °C": {"log10_prefactor_per_s": 12.4, "log10_rate_once_there_per_s": -4.2, "log10_rate_at_1_bar_per_s": -5.3, "its_range_over_the_methods": [-10.8, -5.2], "free_energy_of_reaction_eV": -1.02}, "400 °C": {"log10_prefactor_per_s": 12.0, "log10_rate_once_there_per_s": 4.7, "log10_rate_at_1_bar_per_s": 0.6, "its_range_over_the_methods": [-1.8, 0.7], "free_energy_of_reaction_eV": -0.99}, "900 °C": {"log10_prefactor_per_s": 11.9, "log10_rate_once_there_per_s": 7.7, "log10_rate_at_1_bar_per_s": 2.8, "its_range_over_the_methods": [1.4, 2.9], "free_energy_of_reaction_eV": -0.92}}}}, {"cell": 3, "atoms_M_and_X": [15, 84], "chosen_for": "low products", "outcome": "The path has one saddle. The barrier counts from another minimum of the molecule's, which lies 0.12 eV under the path's start.", "over_the_free_gas_and_the_bare_film_eV": {"before the top": {"r²SCAN+rVV10": 0.14, "r²SCAN": 0.52, "rev-vdW-DF2": 0.13, "PBE0-D3(BJ)": 0.07}, "top": {"r²SCAN+rVV10": 0.77, "r²SCAN": 1.15, "rev-vdW-DF2": 0.77, "PBE0-D3(BJ)": 0.74}, "products": {"r²SCAN+rVV10": -1.37, "r²SCAN": -1.33, "rev-vdW-DF2": -1.31, "PBE0-D3(BJ)": -1.39}}, "barrier_eV": {"r²SCAN+rVV10": 0.63, "r²SCAN": 0.63, "rev-vdW-DF2": 0.63, "PBE0-D3(BJ)": 0.67}, "r²SCAN+rVV10": {"zero-point_energies_to_add_eV": {"before the top": 0.07, "top": 0.02, "products": 0.09}, "top's_imaginary_wavenumber_with_the_rest_of_the_film_held_per_cm": 561, "bare_film": {"M's_neighbours_Å": "N 1.73, N 1.77, C 1.87, C 1.90", "X's_neighbours_Å": "H 1.10, H 1.10, H 1.10, Si 1.87", "angles_at_X_from_M_degrees": [110, 111, 113], "distances_Å": {"M–X": 1.87}, "Bader_charges": {"M": 2.95, "X": -0.74}, "gap_at_Γ_eV": {"r²SCAN+rVV10": 4.08, "PBE0-D3(BJ)": 5.67}}, "before the top": {"distances_Å": {"M–X": 1.88, "M–Y": 3.75, "Y–H": 1.47, "X–H": 4.45}, "Bader_charges": {"M": 2.93, "X": -0.7, "Y": -0.25, "H": 0.21}, "Y's_neighbours_Å": "H 1.47", "gap_at_Γ_eV": {"r²SCAN+rVV10": 4.0, "PBE0-D3(BJ)": 5.63}}, "top": {"distances_Å": {"M–X": 2.1, "M–Y": 3.59, "Y–H": 1.83, "X–H": 1.29}, "Bader_charges": {"M": 2.91, "X": -0.7, "Y": -0.59, "H": 0.28}, "gap_at_Γ_eV": {"r²SCAN+rVV10": 4.1, "PBE0-D3(BJ)": 5.68}}, "products": {"distances_Å": {"M–Y": 2.28}, "Bader_charges": {"M": 2.9, "Y": -0.73}, "Y's_neighbours_Å": "Si 2.28", "gap_at_Γ_eV": {"r²SCAN+rVV10": 4.09, "PBE0-D3(BJ)": 5.68}}, "atoms_about_M_at_the_top_Å": "Si(M) 0.00 0.00 0.00; N 0.73 1.51 -0.38; N -1.70 0.12 0.23; C 0.54 -1.37 -1.17; H(H) 0.58 -1.26 1.52; C(X) 0.69 -0.06 1.98; H 0.25 0.95 1.93; H 0.63 -0.82 -2.12; H 1.14 2.03 0.39; H 1.58 -1.61 -0.90; H 1.78 0.02 2.09; H -0.48 1.32 -2.46; Si -0.20 2.44 -1.52; H 0.25 -0.46 2.89; Si -2.55 -1.38 0.58; Br(Y) 0.82 -3.08 1.66; H -1.61 -3.59 0.69; H 2.09 0.49 4.57; H -0.71 -5.08 0.67; H -1.62 -4.08 2.84; H 2.09 -3.22 3.64; H -0.19 -3.43 4.20", "rates": {"25 °C": {"log10_prefactor_per_s": 13.8, "log10_rate_once_there_per_s": 3.1, "log10_rate_at_1_bar_per_s": -8.1, "its_range_over_the_methods": [-14.5, -7.5], "free_energy_of_reaction_eV": -1.25}, "400 °C": {"log10_prefactor_per_s": 13.5, "log10_rate_once_there_per_s": 8.8, "log10_rate_at_1_bar_per_s": -0.7, "its_range_over_the_methods": [-3.5, -0.4], "free_energy_of_reaction_eV": -1.21}, "900 °C": {"log10_prefactor_per_s": 13.4, "log10_rate_once_there_per_s": 10.7, "log10_rate_at_1_bar_per_s": 2.0, "its_range_over_the_methods": [0.4, 2.2], "free_energy_of_reaction_eV": -1.12}}}}, {"cell": 3, "atoms_M_and_X": [20, 85], "chosen_for": "being typical", "outcome": "The path has 2 saddles.", "over_the_free_gas_and_the_bare_film_eV": {"before the top": {"r²SCAN+rVV10": -0.15, "r²SCAN": 0.18, "rev-vdW-DF2": -0.09, "PBE0-D3(BJ)": -0.22}, "top": {"r²SCAN+rVV10": 0.96, "r²SCAN": 1.31, "rev-vdW-DF2": 0.98, "PBE0-D3(BJ)": 0.99}, "products": {"r²SCAN+rVV10": -1.26, "r²SCAN": -1.22, "rev-vdW-DF2": -1.21, "PBE0-D3(BJ)": -1.29}}, "barrier_eV": {"r²SCAN+rVV10": 1.11, "r²SCAN": 1.13, "rev-vdW-DF2": 1.07, "PBE0-D3(BJ)": 1.21}, "r²SCAN+rVV10": {"zero-point_energies_to_add_eV": {"before the top": 0.05, "top": 0.02, "products": 0.09}, "top's_imaginary_wavenumber_with_the_rest_of_the_film_held_per_cm": 439, "each_step's_start,_saddle_and_end_over_the_path's_start,_at_the_search's_settings,_eV": [[0.0, 1.1, 0.99], [0.99, 1.02, -0.86]], "bare_film": {"M's_neighbours_Å": "N 1.73, N 1.74, C 1.86, C 1.88", "X's_neighbours_Å": "H 1.10, H 1.10, H 1.10, Si 1.86", "angles_at_X_from_M_degrees": [110, 110, 113], "distances_Å": {"M–X": 1.86}, "Bader_charges": {"M": 2.97, "X": -0.7}, "gap_at_Γ_eV": {"r²SCAN+rVV10": 4.08, "PBE0-D3(BJ)": 5.67}}, "before the top": {"distances_Å": {"M–X": 1.86, "M–Y": 4.57, "Y–H": 1.46, "X–H": 3.03}, "Bader_charges": {"M": 2.97, "X": -0.72, "Y": -0.23, "H": 0.17}, "Y's_neighbours_Å": "H 1.46", "gap_at_Γ_eV": {"r²SCAN+rVV10": 4.04, "PBE0-D3(BJ)": 5.63}}, "top": {"distances_Å": {"M–X": 2.11, "M–Y": 3.9, "Y–H": 1.95, "X–H": 1.25}, "Bader_charges": {"M": 2.93, "X": -0.68, "Y": -0.65, "H": 0.28}, "gap_at_Γ_eV": {"r²SCAN+rVV10": 3.99, "PBE0-D3(BJ)": 5.58}}, "products": {"distances_Å": {"M–Y": 2.26}, "Bader_charges": {"M": 2.92, "Y": -0.73}, "Y's_neighbours_Å": "Si 2.26", "gap_at_Γ_eV": {"r²SCAN+rVV10": 4.07, "PBE0-D3(BJ)": 5.65}}, "atoms_about_M_at_the_top_Å": "Si(M) 0.00 0.00 0.00; N 0.82 -0.94 1.14; N -0.11 -0.89 -1.44; C 0.65 1.73 -0.01; C(X) -2.08 0.30 0.21; H -1.89 0.82 -0.73; H(H) -1.64 0.42 1.38; H -0.27 -0.41 -2.32; H 0.09 2.34 0.71; H 0.54 2.21 -0.99; H -2.47 -0.70 0.03; Si 1.40 -0.06 2.57; H 0.55 1.12 2.81; H -2.89 0.91 0.62; Br(Y) -2.00 0.68 3.27; H -4.15 0.31 -1.83; H -4.58 -0.41 1.20; H -3.93 -0.88 4.52", "rates": {"25 °C": {"log10_prefactor_per_s": 12.9, "log10_rate_once_there_per_s": -5.8, "log10_rate_at_1_bar_per_s": -11.3, "its_range_over_the_methods": [-17.2, -11.3], "free_energy_of_reaction_eV": -1.15}, "400 °C": {"log10_prefactor_per_s": 12.7, "log10_rate_once_there_per_s": 4.4, "log10_rate_at_1_bar_per_s": -2.0, "its_range_over_the_methods": [-4.7, -2.0], "free_energy_of_reaction_eV": -1.11}, "900 °C": {"log10_prefactor_per_s": 12.6, "log10_rate_once_there_per_s": 7.9, "log10_rate_at_1_bar_per_s": 1.3, "its_range_over_the_methods": [-0.2, 1.3], "free_energy_of_reaction_eV": -1.02}}}}, {"cell": 4, "atoms_M_and_X": [6, 85], "chosen_for": "being typical", "outcome": "The path has one saddle.", "over_the_free_gas_and_the_bare_film_eV": {"before the top": {"r²SCAN+rVV10": -0.27, "r²SCAN": 0.03, "rev-vdW-DF2": -0.28, "PBE0-D3(BJ)": -0.33}, "top": {"r²SCAN+rVV10": 1.05, "r²SCAN": 1.36, "rev-vdW-DF2": 0.94, "PBE0-D3(BJ)": 1.06}, "products": {"r²SCAN+rVV10": -1.21, "r²SCAN": -1.17, "rev-vdW-DF2": -1.17, "PBE0-D3(BJ)": -1.23}}, "barrier_eV": {"r²SCAN+rVV10": 1.32, "r²SCAN": 1.33, "rev-vdW-DF2": 1.22, "PBE0-D3(BJ)": 1.4}, "r²SCAN+rVV10": {"zero-point_energies_to_add_eV": {"before the top": 0.05, "top": 0.09, "products": 0.09}, "top's_imaginary_wavenumber_with_the_rest_of_the_film_held_per_cm": 88, "bare_film": {"M's_neighbours_Å": "N 1.73, N 1.73, C 1.86, C 1.86", "X's_neighbours_Å": "H 1.10, H 1.10, H 1.10, Si 1.86", "angles_at_X_from_M_degrees": [110, 111, 112], "distances_Å": {"M–X": 1.86}, "Bader_charges": {"M": 2.96, "X": -0.74}, "gap_at_Γ_eV": {"r²SCAN+rVV10": 3.81, "PBE0-D3(BJ)": 5.39}}, "before the top": {"distances_Å": {"M–X": 1.86, "M–Y": 4.29, "Y–H": 1.44, "X–H": 3.15}, "Bader_charges": {"M": 2.96, "X": -0.72, "Y": -0.17, "H": 0.16}, "Y's_neighbours_Å": "H 1.44", "gap_at_Γ_eV": {"r²SCAN+rVV10": 3.81, "PBE0-D3(BJ)": 5.4}}, "top": {"distances_Å": {"M–X": 2.72, "M–Y": 3.57, "Y–H": 2.67, "X–H": 1.13}, "Bader_charges": {"M": 2.79, "X": -0.11, "Y": -0.74, "H": -0.06}, "gap_at_Γ_eV": {"r²SCAN+rVV10": 2.13, "PBE0-D3(BJ)": 3.63}}, "products": {"distances_Å": {"M–Y": 2.24}, "Bader_charges": {"M": 2.92, "Y": -0.73}, "Y's_neighbours_Å": "Si 2.24", "gap_at_Γ_eV": {"r²SCAN+rVV10": 3.89, "PBE0-D3(BJ)": 5.46}}, "atoms_about_M_at_the_top_Å": "Si(M) 0.00 0.00 0.00; N -0.73 0.85 -1.24; N 0.21 0.97 1.37; C -0.97 -1.50 0.06; H(H) 1.94 -0.26 -0.67; H 0.70 0.58 2.17; H -0.49 -2.40 0.44; C(X) 2.53 0.70 -0.71; H 1.97 1.55 -1.07; Si -2.21 -0.93 1.33; Si -2.48 1.08 -0.77; Si -1.30 1.78 1.90; Si -0.64 0.22 -2.89; H 2.93 0.89 0.29; H 0.00 -2.16 -2.56; Br(Y) 1.82 -2.91 -1.00; H 3.32 0.43 -1.42; H 3.40 -2.67 1.51; H 4.44 -1.99 -0.84; H 1.83 -5.42 0.45; H 3.45 -3.47 -3.06", "rates": {"25 °C": {"log10_prefactor_per_s": 12.4, "log10_rate_once_there_per_s": -9.9, "log10_rate_at_1_bar_per_s": -13.2, "its_range_over_the_methods": [-18.6, -11.4], "free_energy_of_reaction_eV": -1.09}, "400 °C": {"log10_prefactor_per_s": 13.1, "log10_rate_once_there_per_s": 3.2, "log10_rate_at_1_bar_per_s": -2.2, "its_range_over_the_methods": [-4.6, -1.4], "free_energy_of_reaction_eV": -1.04}, "900 °C": {"log10_prefactor_per_s": 13.3, "log10_rate_once_there_per_s": 7.6, "log10_rate_at_1_bar_per_s": 1.6, "its_range_over_the_methods": [0.3, 2.1], "free_energy_of_reaction_eV": -0.94}}}}, {"cell": 4, "atoms_M_and_X": [18, 86], "chosen_for": "a low top", "outcome": "The path has 2 saddles.", "over_the_free_gas_and_the_bare_film_eV": {"before the top": {"r²SCAN+rVV10": -0.26, "r²SCAN": 0.05, "rev-vdW-DF2": -0.25, "PBE0-D3(BJ)": -0.3}, "top": {"r²SCAN+rVV10": 0.42, "r²SCAN": 0.74, "rev-vdW-DF2": 0.43, "PBE0-D3(BJ)": 0.47}, "products": {"r²SCAN+rVV10": -1.34, "r²SCAN": -1.3, "rev-vdW-DF2": -1.29, "PBE0-D3(BJ)": -1.36}}, "barrier_eV": {"r²SCAN+rVV10": 0.68, "r²SCAN": 0.69, "rev-vdW-DF2": 0.68, "PBE0-D3(BJ)": 0.77}, "r²SCAN+rVV10": {"zero-point_energies_to_add_eV": {"before the top": 0.05, "top": 0.0, "products": 0.09}, "top's_imaginary_wavenumber_with_the_rest_of_the_film_held_per_cm": 739, "each_step's_start,_saddle_and_end_over_the_path's_start,_at_the_search's_settings,_eV": [[0.0, 0.67, -1.46], [-1.38, 0.46, -0.68]], "bare_film": {"M's_neighbours_Å": "N 1.74, C 1.87, C 1.88, C 1.89", "X's_neighbours_Å": "H 1.10, H 1.10, H 1.10, Si 1.87", "angles_at_X_from_M_degrees": [111, 111, 112], "distances_Å": {"M–X": 1.87}, "Bader_charges": {"M": 2.88, "X": -0.7}, "gap_at_Γ_eV": {"r²SCAN+rVV10": 3.81, "PBE0-D3(BJ)": 5.39}}, "before the top": {"distances_Å": {"M–X": 1.88, "M–Y": 4.31, "Y–H": 1.43, "X–H": 2.64}, "Bader_charges": {"M": 2.87, "X": -0.65, "Y": -0.12, "H": 0.13}, "Y's_neighbours_Å": "H 1.43", "gap_at_Γ_eV": {"r²SCAN+rVV10": 3.69, "PBE0-D3(BJ)": 5.3}}, "top": {"distances_Å": {"M–X": 2.07, "M–Y": 3.76, "Y–H": 1.81, "X–H": 1.33}, "Bader_charges": {"M": 2.84, "X": -0.69, "Y": -0.59, "H": 0.3}, "gap_at_Γ_eV": {"r²SCAN+rVV10": 3.77, "PBE0-D3(BJ)": 5.35}}, "products": {"distances_Å": {"M–Y": 2.28}, "Bader_charges": {"M": 2.83, "Y": -0.72}, "Y's_neighbours_Å": "Si 2.28", "gap_at_Γ_eV": {"r²SCAN+rVV10": 3.78, "PBE0-D3(BJ)": 5.36}}, "atoms_about_M_at_the_top_Å": "Si(M) 0.00 0.00 0.00; N -0.84 0.61 1.36; C 1.21 1.16 -0.78; C 0.59 -1.75 0.21; C(X) -1.70 -0.30 -1.14; H -1.99 -0.91 -0.27; H(H) -0.75 -0.21 -2.07; H -1.82 0.29 1.35; H 2.19 0.89 -0.37; H 1.26 0.87 -1.84; H 0.68 -2.19 -0.79; H -0.21 -2.31 0.72; H -2.27 0.63 -1.14; H 2.09 0.56 1.63; H -2.11 -0.95 -1.93; Br(Y) -0.09 -0.12 -3.76; H 2.47 -0.45 -4.49; H 2.22 1.45 -4.42; H 0.14 2.63 -4.77", "rates": {"25 °C": {"log10_prefactor_per_s": 13.1, "log10_rate_once_there_per_s": 1.6, "log10_rate_at_1_bar_per_s": -1.8, "its_range_over_the_methods": [-7.1, -1.8], "free_energy_of_reaction_eV": -1.22}, "400 °C": {"log10_prefactor_per_s": 12.5, "log10_rate_once_there_per_s": 7.4, "log10_rate_at_1_bar_per_s": 2.2, "its_range_over_the_methods": [-0.1, 2.2], "free_energy_of_reaction_eV": -1.18}, "900 °C": {"log10_prefactor_per_s": 12.3, "log10_rate_once_there_per_s": 9.4, "log10_rate_at_1_bar_per_s": 3.8, "its_range_over_the_methods": [2.4, 3.8], "free_energy_of_reaction_eV": -1.1}}}, "doubts": ["Some of these results are doubtful; see the notes after them."], "notes_on_the_results": {"doubts": ["The path's stretches weren't all joined by saddles' own descents, so it may have a further hump."]}}], "run_times": ["r²SCAN+rVV10 relaxation of the film alone, in VASP, 5 runs (140 atoms): 214 to 271 s each on 16 vCPUs (AMD EPYC, Intel Xeon).", "a search for the reaction's paths with the learned potential PET-MAD and D3(BJ), 5 runs (142 atoms): 2,891 to 4,907 s each on 8 vCPUs (AMD EPYC, Intel Xeon).", "r²SCAN+rVV10 search for the saddle and its two sides, in VASP, with the learned potential PET-MAD choosing the steps, 7 runs (142 atoms): 1,259 to 9,465 s each on 16 vCPUs (AMD EPYC, Intel Xeon).", "r²SCAN+rVV10 relaxation of the products, in VASP, with the learned potential PET-MAD choosing the steps, 13 runs (137 atoms): 134 to 419 s each on 16 vCPUs (AMD EPYC, Intel Xeon).", "r²SCAN+rVV10 relaxation of the film once the gas is taken out, in VASP, with the learned potential PET-MAD choosing the steps, 7 runs (140 atoms): 129 to 467 s each on 16 vCPUs (AMD EPYC, Intel Xeon).", "a search for the molecule's other poses with the learned potential PET-MAD and D3(BJ), 6 runs (142 atoms): 75 to 149 s each on 4 vCPUs (AMD EPYC).", "r²SCAN+rVV10 relaxation of the intact molecule, in VASP, with the learned potential PET-MAD choosing the steps, 3 runs (142 atoms): 83 to 1,046 s each on 16 vCPUs (AMD EPYC).", "single points in r²SCAN+rVV10, then rev-vdW-DF2, then r²SCAN, then PBE0-D3(BJ), in VASP, 23 runs (2 to 142 atoms): 166 to 1,775 s each on 16 vCPUs (AMD EPYC, Intel Xeon).", "r²SCAN+rVV10 vibrations of the reacting atoms, by finite differences, in VASP, 24 runs (137 to 142 atoms): 428 to 2,534 s each on 16 vCPUs (AMD EPYC, Intel Xeon).", "r²SCAN+rVV10 single points with no spin, opposed spins and as a triplet, in VASP, 12 runs (137 to 142 atoms): 362 to 721 s each on 16 vCPUs (AMD EPYC, Intel Xeon).", "r²SCAN+rVV10 relaxation and vibrations of the free gas, in VASP, 2 runs (2 to 5 atoms): 370 to 632 s each on 16 vCPUs (AMD EPYC, Intel Xeon)."]}